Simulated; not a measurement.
{"material": "amorphous Sc₀.₇Al₀.₃O₀.₉₁N₀.₃₉ on GaN", "family": "amorphous insulators on GaN and silicon carbide", "design": {"channel": "GaN", "host": "Sc", "guest": "Al", "share": 0.3, "nitrogen": 0.3}, "what": "one periodic stack of amorphous Sc₀.₇Al₀.₃O₀.₉₁N₀.₃₉ and GaN(0001), with two interfaces", "formula": "Al16Ga120Sc37H18N143O54", "method": "Quenched from the melt with the learned potential PET-MAD, and partly relaxed in r²SCAN with the channel's inner planes held. The barriers use this stack's line-up, HSE06 edges for the channel, and dielectric-dependent PBE0 edges for the vibrating glass. The channel is two mirrored halves, whose backs are capped with hydrogen and face each other across a gap.", "check_against_measurements": {"summary": "Barriers for holes were compared with 18 photoemission values from three groups, mostly of simple oxides on GaN. A change of insulator within one group's values was 0.63 eV off, against 1.03 eV for predicting no change, but among the metal oxides alone it was hardly better than predicting no change. Barriers for electrons failed the same check (1.6 eV off, no better than no change), and oxynitrides, the interface's own dipole and the other properties are unchecked.", "properties": {"barrier for holes": {"bar": "missed, with an error in a change of 0.63 eV, where 0.5 was allowed and predicting no change gives 1.03", "least_change_taken_as_resolved": "0.65 eV"}}, "failed": {"barrier for electrons": "an error in a change of 1.63 eV, against a bar of 0.50 and 1.60 for predicting no change"}}, "known_limit": "Against 12 measured cases on GaN and SiC, ten of this method's conduction edges were within about 0.8 eV, as often high as low. MgO's was about 3 eV too low, and that of an oxide of Al and Ti 1.5 eV too high. So a change in the barrier for electrons between insulators was no better than predicting none.", "caveats": ["By our own rule, a cell is partly crystallised if its cations' strongest Bragg peak is over half a perfect crystal's. Glassy ones have 0.15 to 0.4 of it, and some lie between.", "The hybrid's gaps of these glasses can miss those of real films by about 2 eV either way. Silica's is 9.9 eV against a measured 8.9 (Afanas'ev and Stesmans, 2000), and MgO's barriers on GaN are 2.3 eV for holes and 0.1 for electrons, against a measured 1.2 and 2.8 (Supardan and colleagues, 2019)."], "quench_ps": 13.8, "partly_crystallised": false, "strongest_bragg_peak_of_the_cations": 0.252, "barriers_ev": {"electrons": 1.333, "holes": -0.116}, "r2scan_gap_at_one_k_point_ev": 1.478, "largest_force_left_ev_angstrom": 0.061, "structure_from_learned_potential": {"lattice_angstrom": [[9.567, 5.524, 0.0], [-9.567, 5.524, 0.0], [0.0, 0.0, 46.264]], "sites_fractional": [["Ga", 0.0032, 0.5059, 0.6104], ["Ga", 0.1639, 0.8365, 0.6074], ["Ga", 0.0014, 0.0026, 0.6046], ["Ga", 0.1716, 0.3379, 0.6035], ["Ga", 0.3325, 0.6681, 0.6069], ["Ga", 0.3368, 0.1715, 0.6063], ["Ga", 0.5013, 0.5009, 0.6063], ["Ga", 0.6688, 0.8352, 0.6047], ["Ga", 0.5055, 0.0018, 0.6045], ["Ga", 0.6705, 0.3372, 0.6066], ["Ga", 0.8338, 0.669, 0.6048], ["Ga", 0.8406, 0.1704, 0.605], ["N", 0.1662, 0.6707, 0.5941], ["N", 0.3345, 0.0009, 0.5935], ["N", 0.1698, 0.1684, 0.5923], ["N", 0.3381, 0.5057, 0.5917], ["N", 0.5, 0.8331, 0.5921], ["N", 0.504, 0.3354, 0.5923], ["N", 0.6665, 0.6674, 0.5923], ["N", 0.8352, 0.0036, 0.5915], ["N", 0.6727, 0.1709, 0.593], ["N", 0.8371, 0.502, 0.593], ["N", 0.0016, 0.8359, 0.5918], ["N", 0.0022, 0.3396, 0.5926], ["Ga", 0.166, 0.6667, 0.5512], ["Ga", 0.3327, 0.9996, 0.5506], ["Ga", 0.1673, 0.1668, 0.5499], ["Ga", 0.3347, 0.5015, 0.5499], ["Ga", 0.4993, 0.8325, 0.55], ["Ga", 0.5007, 0.3337, 0.5502], ["Ga", 0.6664, 0.6663, 0.55], ["Ga", 0.8335, 0.0005, 0.5495], ["Ga", 0.6678, 0.1678, 0.5501], ["Ga", 0.8345, 0.4999, 0.5507], ["Ga", 0.0007, 0.8335, 0.5499], ["Ga", 1.0, 0.3351, 0.5503], ["N", 0.0, 0.5, 0.5365], ["N", 0.1667, 0.8333, 0.5365], ["N", 0.0, 0.0, 0.5365], ["N", 0.1667, 0.3333, 0.5365], ["N", 0.3333, 0.6667, 0.5365], ["N", 0.3333, 0.1667, 0.5365], ["N", 0.5, 0.5, 0.5365], ["N", 0.6667, 0.8333, 0.5365], ["N", 0.5, 0.0, 0.5365], ["N", 0.6667, 0.3333, 0.5365], ["N", 0.8333, 0.6667, 0.5365], ["N", 0.8333, 0.1667, 0.5365], ["Ga", 0.0, 0.5, 0.4942], ["Ga", 0.1667, 0.8333, 0.4942], ["Ga", 0.0, 0.0, 0.4942], ["Ga", 0.1667, 0.3333, 0.4942], ["Ga", 0.3333, 0.6667, 0.4942], ["Ga", 0.3333, 0.1667, 0.4942], ["Ga", 0.5, 0.5, 0.4942], ["Ga", 0.6667, 0.8333, 0.4942], ["Ga", 0.5, 0.0, 0.4942], ["Ga", 0.6667, 0.3333, 0.4942], ["Ga", 0.8333, 0.6667, 0.4942], ["Ga", 0.8333, 0.1667, 0.4942], ["N", 0.1667, 0.6667, 0.4804], ["N", 0.3333, 1.0, 0.4804], ["N", 0.1667, 0.1667, 0.4804], ["N", 0.3333, 0.5, 0.4804], ["N", 0.5, 0.8333, 0.4804], ["N", 0.5, 0.3333, 0.4804], ["N", 0.6667, 0.6667, 0.4804], ["N", 0.8333, 1.0, 0.4804], ["N", 0.6667, 0.1667, 0.4804], ["N", 0.8333, 0.5, 0.4804], ["N", 0.0, 0.8333, 0.4804], ["N", 1.0, 0.3333, 0.4804], ["Ga", 0.1667, 0.6667, 0.4381], ["Ga", 0.3333, 1.0, 0.4381], ["Ga", 0.1667, 0.1667, 0.4381], ["Ga", 0.3333, 0.5, 0.4381], ["Ga", 0.5, 0.8333, 0.4381], ["Ga", 0.5, 0.3333, 0.4381], ["Ga", 0.6667, 0.6667, 0.4381], ["Ga", 0.8333, 1.0, 0.4381], ["Ga", 0.6667, 0.1667, 0.4381], ["Ga", 0.8333, 0.5, 0.4381], ["Ga", 0.0, 0.8333, 0.4381], ["Ga", 1.0, 0.3333, 0.4381], ["N", 0.0, 0.5, 0.4242], ["N", 0.1667, 0.8333, 0.4242], ["N", 0.0, 0.0, 0.4242], ["N", 0.1667, 0.3333, 0.4242], ["N", 0.3333, 0.6667, 0.4242], ["N", 0.3333, 0.1667, 0.4242], ["N", 0.5, 0.5, 0.4242], ["N", 0.6667, 0.8333, 0.4242], ["N", 0.5, 0.0, 0.4242], ["N", 0.6667, 0.3333, 0.4242], ["N", 0.8333, 0.6667, 0.4242], ["N", 0.8333, 0.1667, 0.4242], ["Ga", 0.0, 0.5, 0.3819], ["Ga", 0.1667, 0.8333, 0.3819], ["Ga", 0.0, 0.0, 0.3819], ["Ga", 0.1667, 0.3333, 0.3819], ["Ga", 0.3333, 0.6667, 0.3819], ["Ga", 0.3333, 0.1667, 0.3819], ["Ga", 0.5, 0.5, 0.3819], ["Ga", 0.6667, 0.8333, 0.3819], ["Ga", 0.5, 0.0, 0.3819], ["Ga", 0.6667, 0.3333, 0.3819], ["Ga", 0.8333, 0.6667, 0.3819], ["Ga", 0.8333, 0.1667, 0.3819], ["N", 0.1667, 0.6667, 0.3681], ["N", 0.3333, 1.0, 0.3681], ["N", 0.1667, 0.1667, 0.3681], ["N", 0.3333, 0.5, 0.3681], ["N", 0.5, 0.8333, 0.3681], ["N", 0.5, 0.3333, 0.3681], ["N", 0.6667, 0.6667, 0.3681], ["N", 0.8333, 1.0, 0.3681], ["N", 0.6667, 0.1667, 0.3681], ["N", 0.8333, 0.5, 0.3681], ["N", 0.0, 0.8333, 0.3681], ["N", 1.0, 0.3333, 0.3681], ["H", 0.3333, 1.0, 0.346], ["H", 0.1667, 0.1667, 0.346], ["H", 0.3333, 0.5, 0.346], ["H", 0.5, 0.8333, 0.346], ["H", 0.6667, 0.6667, 0.346], ["H", 0.6667, 0.1667, 0.346], ["H", 0.8333, 0.5, 0.346], ["H", 0.0, 0.8333, 0.346], ["H", 1.0, 0.3333, 0.346], ["Ga", 0.0004, 0.496, 0.9997], ["Ga", 0.1669, 0.8273, 0.0013], ["Ga", 0.9986, 0.9968, 0.0012], ["Ga", 0.1649, 0.3322, 0.999], ["Ga", 0.3367, 0.6636, 0.0004], ["Ga", 0.3385, 0.1658, 0.0009], ["Ga", 0.5013, 0.4967, 0.9997], ["Ga", 0.6696, 0.8303, 0.9996], ["Ga", 0.5015, 0.9957, 0.0007], ["Ga", 0.6685, 0.3298, 0.9983], ["Ga", 0.8343, 0.6611, 0.9989], ["Ga", 0.8325, 0.1642, 0.0002], ["N", 0.1683, 0.6618, 0.0137], ["N", 0.3336, 0.9956, 0.0143], ["N", 0.169, 0.1662, 0.0128], ["N", 0.3337, 0.4964, 0.0135], ["N", 0.5024, 0.8297, 0.0136], ["N", 0.5023, 0.3323, 0.0139], ["N", 0.6686, 0.664, 0.0133], ["N", 0.8327, 0.9972, 0.0141], ["N", 0.6667, 0.1626, 0.0142], ["N", 0.835, 0.4963, 0.0136], ["N", 0.9996, 0.829, 0.0137], ["N", 0.9994, 0.3306, 0.014], ["Ga", 0.1666, 0.6655, 0.0562], ["Ga", 0.3335, 0.9995, 0.0564], ["Ga", 0.1672, 0.1671, 0.0558], ["Ga", 0.3334, 0.4992, 0.0559], ["Ga", 0.5006, 0.8331, 0.0561], ["Ga", 0.5009, 0.3336, 0.056], ["Ga", 0.6671, 0.6664, 0.0557], ["Ga", 0.8327, 0.9997, 0.0562], ["Ga", 0.667, 0.1667, 0.0561], ["Ga", 0.8333, 0.4993, 0.0557], ["Ga", 0.9994, 0.8321, 0.0561], ["Ga", 1.0, 0.333, 0.0561], ["N", 0.0, 0.5, 0.07], ["N", 0.1667, 0.8333, 0.07], ["N", 0.0, 0.0, 0.07], ["N", 0.1667, 0.3333, 0.07], ["N", 0.3333, 0.6667, 0.07], ["N", 0.3333, 0.1667, 0.07], ["N", 0.5, 0.5, 0.07], ["N", 0.6667, 0.8333, 0.07], ["N", 0.5, 0.0, 0.07], ["N", 0.6667, 0.3333, 0.07], ["N", 0.8333, 0.6667, 0.07], ["N", 0.8333, 0.1667, 0.07], ["Ga", 0.0, 0.5, 0.1123], ["Ga", 0.1667, 0.8333, 0.1123], ["Ga", 0.0, 0.0, 0.1123], ["Ga", 0.1667, 0.3333, 0.1123], ["Ga", 0.3333, 0.6667, 0.1123], ["Ga", 0.3333, 0.1667, 0.1123], ["Ga", 0.5, 0.5, 0.1123], ["Ga", 0.6667, 0.8333, 0.1123], ["Ga", 0.5, 0.0, 0.1123], ["Ga", 0.6667, 0.3333, 0.1123], ["Ga", 0.8333, 0.6667, 0.1123], ["Ga", 0.8333, 0.1667, 0.1123], ["N", 0.1667, 0.6667, 0.1261], ["N", 0.3333, 1.0, 0.1261], ["N", 0.1667, 0.1667, 0.1261], ["N", 0.3333, 0.5, 0.1261], ["N", 0.5, 0.8333, 0.1261], ["N", 0.5, 0.3333, 0.1261], ["N", 0.6667, 0.6667, 0.1261], ["N", 0.8333, 1.0, 0.1261], ["N", 0.6667, 0.1667, 0.1261], ["N", 0.8333, 0.5, 0.1261], ["N", 0.0, 0.8333, 0.1261], ["N", 1.0, 0.3333, 0.1261], ["Ga", 0.1667, 0.6667, 0.1684], ["Ga", 0.3333, 1.0, 0.1684], ["Ga", 0.1667, 0.1667, 0.1684], ["Ga", 0.3333, 0.5, 0.1684], ["Ga", 0.5, 0.8333, 0.1684], ["Ga", 0.5, 0.3333, 0.1684], ["Ga", 0.6667, 0.6667, 0.1684], ["Ga", 0.8333, 1.0, 0.1684], ["Ga", 0.6667, 0.1667, 0.1684], ["Ga", 0.8333, 0.5, 0.1684], ["Ga", 0.0, 0.8333, 0.1684], ["Ga", 1.0, 0.3333, 0.1684], ["N", 0.0, 0.5, 0.1823], ["N", 0.1667, 0.8333, 0.1823], ["N", 0.0, 0.0, 0.1823], ["N", 0.1667, 0.3333, 0.1823], ["N", 0.3333, 0.6667, 0.1823], ["N", 0.3333, 0.1667, 0.1823], ["N", 0.5, 0.5, 0.1823], ["N", 0.6667, 0.8333, 0.1823], ["N", 0.5, 0.0, 0.1823], ["N", 0.6667, 0.3333, 0.1823], ["N", 0.8333, 0.6667, 0.1823], ["N", 0.8333, 0.1667, 0.1823], ["Ga", 0.0, 0.5, 0.2246], ["Ga", 0.1667, 0.8333, 0.2246], ["Ga", 0.0, 0.0, 0.2246], ["Ga", 0.1667, 0.3333, 0.2246], ["Ga", 0.3333, 0.6667, 0.2246], ["Ga", 0.3333, 0.1667, 0.2246], ["Ga", 0.5, 0.5, 0.2246], ["Ga", 0.6667, 0.8333, 0.2246], ["Ga", 0.5, 0.0, 0.2246], ["Ga", 0.6667, 0.3333, 0.2246], ["Ga", 0.8333, 0.6667, 0.2246], ["Ga", 0.8333, 0.1667, 0.2246], ["N", 0.1667, 0.6667, 0.2384], ["N", 0.3333, 1.0, 0.2384], ["N", 0.1667, 0.1667, 0.2384], ["N", 0.3333, 0.5, 0.2384], ["N", 0.5, 0.8333, 0.2384], ["N", 0.5, 0.3333, 0.2384], ["N", 0.6667, 0.6667, 0.2384], ["N", 0.8333, 1.0, 0.2384], ["N", 0.6667, 0.1667, 0.2384], ["N", 0.8333, 0.5, 0.2384], ["N", 0.0, 0.8333, 0.2384], ["N", 1.0, 0.3333, 0.2384], ["H", 0.3333, 1.0, 0.2604], ["H", 0.1667, 0.1667, 0.2604], ["H", 0.3333, 0.5, 0.2604], ["H", 0.5, 0.8333, 0.2604], ["H", 0.6667, 0.6667, 0.2604], ["H", 0.6667, 0.1667, 0.2604], ["H", 0.8333, 0.5, 0.2604], ["H", 0.0, 0.8333, 0.2604], ["H", 1.0, 0.3333, 0.2604], ["O", 0.8362, 0.8312, 0.9083], ["Sc", 0.51, 0.8192, 0.6704], ["Sc", 0.5459, 0.5573, 0.7226], ["O", 0.336, 0.6698, 0.6471], ["Sc", 0.1497, 0.6878, 0.6819], ["Al", 0.0336, 0.4432, 0.8881], ["O", 0.9707, 0.9783, 0.6438], ["N", 0.6881, 0.0076, 0.6933], ["O", 0.5456, 0.6211, 0.8005], ["Al", 0.991, 0.8716, 0.8871], ["Sc", 0.3525, 0.7875, 0.8217], ["O", 0.1621, 0.2922, 0.8525], ["O", 0.8178, 0.634, 0.9592], ["O", 0.52, 0.0096, 0.6449], ["O", 0.0192, 0.998, 0.859], ["N", 0.9296, 0.7175, 0.8094], ["O", 0.2785, 0.3765, 0.8014], ["Sc", 0.832, 0.5153, 0.6701], ["O", 0.6778, 0.8354, 0.9587], ["Sc", 0.1858, 0.6691, 0.939], ["Al", 0.9912, 0.3149, 0.9408], ["O", 0.3187, 0.3264, 0.9091], ["Sc", 0.3315, 0.9863, 0.8824], ["Al", 0.9682, 0.8318, 0.6637], ["O", 0.4954, 0.5078, 0.9596], ["N", 0.1345, 0.604, 0.7228], ["N", 0.0032, 0.4975, 0.6524], ["Sc", 0.6983, 0.9781, 0.8395], ["Sc", 0.0553, 0.6883, 0.8368], ["O", 0.8113, 0.9639, 0.8053], ["Sc", 0.6347, 0.8193, 0.779], ["N", 0.8859, 0.3501, 0.9105], ["O", 0.5056, 0.1471, 0.9084], ["N", 0.1658, 0.9864, 0.9025], ["Al", 0.5811, 0.0274, 0.7753], ["N", 0.7149, 0.4279, 0.8268], ["Sc", 0.9441, 0.1585, 0.7783], ["O", 0.1569, 0.3577, 0.9593], ["O", 0.858, 0.1669, 0.9605], ["O", 0.162, 0.8173, 0.9604], ["Sc", 0.7962, 0.9563, 0.7253], ["O", 0.8688, 0.1727, 0.6486], ["Sc", 0.6946, 0.1763, 0.6722], ["Sc", 0.3481, 0.6747, 0.7315], ["Al", 0.5075, 0.1511, 0.9475], ["O", 0.0851, 0.0598, 0.7968], ["O", 0.0402, 0.3242, 0.7491], ["Al", 0.5187, 0.6191, 0.84], ["O", 0.3991, 0.1902, 0.8599], ["O", 0.4837, 0.4769, 0.646], ["N", 0.196, 0.5344, 0.9065], ["O", 0.0081, 0.0789, 0.7416], ["O", 0.5138, 0.1584, 0.6912], ["O", 0.1679, 0.6446, 0.8028], ["N", 0.6589, 0.3087, 0.9584], ["Sc", 0.3371, 0.4925, 0.6693], ["Sc", 0.7487, 0.5612, 0.7898], ["O", 0.0002, 0.9911, 0.9611], ["Sc", 0.2312, 0.1987, 0.8242], ["O", 0.276, 0.1732, 0.7507], ["O", 0.0939, 0.3506, 0.6948], ["O", 0.0212, 0.485, 0.8521], ["O", 0.8355, 0.3504, 0.7035], ["Al", 0.0105, 0.4135, 0.7207], ["Al", 0.5271, 0.315, 0.834], ["O", 0.6764, 0.8571, 0.6442], ["N", 0.4844, 0.8581, 0.7522], ["O", 0.1521, 0.8581, 0.6494], ["Al", 0.6775, 0.8084, 0.8902], ["Sc", 0.807, 0.4625, 0.9361], ["N", 0.7249, 0.1624, 0.8535], ["Sc", 0.4879, 0.3333, 0.8956], ["O", 0.3514, 0.8186, 0.9041], ["Al", 0.4287, 0.4705, 0.7795], ["O", 0.6645, 0.4799, 0.6999], ["Sc", 0.6976, 0.3756, 0.7349], ["N", 0.6858, 0.97, 0.9041], ["Al", 0.1144, 0.0189, 0.7598], ["Al", 0.8254, 0.9828, 0.6635], ["O", 0.3533, 0.8605, 0.6928], ["Sc", 0.4952, 0.3312, 0.6722], ["Sc", 0.5109, 0.0048, 0.7211], ["O", 0.8797, 0.8941, 0.691], ["O", 0.349, 0.1416, 0.9605], ["Sc", 0.9242, 0.8903, 0.823], ["N", 0.5558, 0.158, 0.7552], ["O", 0.0054, 0.183, 0.9146], ["O", 0.3572, 0.5044, 0.7482], ["O", 0.5149, 0.4596, 0.8517], ["N", 0.4595, 0.6558, 0.6977], ["N", 0.5491, 0.9319, 0.8095], ["N", 0.7161, 0.7565, 0.7443], ["Sc", 0.7433, 0.5834, 0.8634], ["O", 0.6774, 0.3414, 0.6477], ["O", 0.7502, 0.0537, 0.7603], ["Sc", 0.1648, 0.9878, 0.9458], ["O", 0.3441, 0.673, 0.9593], ["Sc", 0.8932, 0.7362, 0.729], ["O", 0.5022, 0.9958, 0.9599], ["O", 0.008, 0.4946, 0.9584], ["O", 0.8455, 0.6757, 0.6443], ["O", 0.3643, 0.3632, 0.6986], ["Sc", 0.7097, 0.1644, 0.8963], ["Sc", 0.8363, 0.3328, 0.8313], ["N", 0.8565, 0.5474, 0.7538], ["N", 0.0754, 0.8465, 0.7501], ["Sc", 0.6662, 0.639, 0.9361], ["Sc", 0.0674, 0.6713, 0.765], ["N", 0.5505, 0.4231, 0.7605], ["O", 0.2502, 0.8569, 0.8467], ["N", 0.3632, 0.6378, 0.8473], ["O", 0.354, 0.1719, 0.6462], ["O", 0.1704, 0.3532, 0.6426], ["O", 0.9545, 0.7099, 0.8722], ["Sc", 0.1913, 0.2908, 0.7292], ["Al", 0.3559, 0.6661, 0.8871], ["Sc", 0.522, 0.8501, 0.9343], ["Sc", 0.3577, 0.0093, 0.6637], ["Sc", 0.1667, 0.4443, 0.826], ["Sc", 0.1419, 0.1801, 0.8889], ["O", 0.4135, 0.2251, 0.8048], ["O", 0.977, 0.7097, 0.6902], ["Sc", 0.3325, 0.4835, 0.9348], ["Sc", 0.8532, 0.0062, 0.9362], ["Al", 0.4445, 0.2297, 0.7669], ["N", 0.6817, 0.5016, 0.9043], ["Al", 0.0245, 0.3427, 0.6597], ["N", 0.696, 0.763, 0.8525], ["N", 0.5088, 0.6726, 0.9081], ["O", 0.9738, 0.3038, 0.8076]]}, "structure_after_r2scan": {"lattice_angstrom": [[9.567, 5.524, 0.0], [-9.567, 5.524, 0.0], [0.0, 0.0, 46.264]], "sites_fractional": [["Ga", 0.0007, 0.5049, 0.6108], ["Ga", 0.162, 0.8359, 0.6079], ["Ga", 0.9987, 0.0013, 0.6054], ["Ga", 0.1691, 0.3367, 0.604], ["Ga", 0.3306, 0.6673, 0.6071], ["Ga", 0.3347, 0.1703, 0.6069], ["Ga", 0.499, 0.4998, 0.6068], ["Ga", 0.6667, 0.8345, 0.6051], ["Ga", 0.5029, 0.0009, 0.6052], ["Ga", 0.668, 0.3365, 0.6072], ["Ga", 0.8315, 0.6679, 0.6051], ["Ga", 0.8384, 0.1692, 0.6056], ["N", 0.1644, 0.6702, 0.5942], ["N", 0.3326, 0.0002, 0.5936], ["N", 0.1675, 0.1672, 0.5927], ["N", 0.3358, 0.5044, 0.5919], ["N", 0.4984, 0.8329, 0.5922], ["N", 0.5017, 0.3344, 0.5926], ["N", 0.6644, 0.6667, 0.5925], ["N", 0.8334, 0.0028, 0.5917], ["N", 0.6706, 0.1701, 0.5934], ["N", 0.8347, 0.5011, 0.5932], ["N", 0.9997, 0.8353, 0.592], ["N", 1.0, 0.3383, 0.5927], ["Ga", 0.1657, 0.6668, 0.5514], ["Ga", 0.3325, 0.9995, 0.5508], ["Ga", 0.1671, 0.1666, 0.5503], ["Ga", 0.3345, 0.5014, 0.5502], ["Ga", 0.4993, 0.8326, 0.5503], ["Ga", 0.5005, 0.3337, 0.5505], ["Ga", 0.6661, 0.6662, 0.5503], ["Ga", 0.8334, 0.0006, 0.5498], ["Ga", 0.6676, 0.1677, 0.5505], ["Ga", 0.8343, 0.4998, 0.551], ["Ga", 0.0005, 0.8334, 0.5502], ["Ga", 0.9997, 0.3349, 0.5506], ["N", 0.0, 0.5, 0.5365], ["N", 0.1667, 0.8333, 0.5365], ["N", 0.0, 0.0, 0.5365], ["N", 0.1667, 0.3333, 0.5365], ["N", 0.3333, 0.6667, 0.5365], ["N", 0.3333, 0.1667, 0.5365], ["N", 0.5, 0.5, 0.5365], ["N", 0.6667, 0.8333, 0.5365], ["N", 0.5, 0.0, 0.5365], ["N", 0.6667, 0.3333, 0.5365], ["N", 0.8333, 0.6667, 0.5365], ["N", 0.8333, 0.1667, 0.5365], ["Ga", 0.0, 0.5, 0.4942], ["Ga", 0.1667, 0.8333, 0.4942], ["Ga", 0.0, 0.0, 0.4942], ["Ga", 0.1667, 0.3333, 0.4942], ["Ga", 0.3333, 0.6667, 0.4942], ["Ga", 0.3333, 0.1667, 0.4942], ["Ga", 0.5, 0.5, 0.4942], ["Ga", 0.6667, 0.8333, 0.4942], ["Ga", 0.5, 0.0, 0.4942], ["Ga", 0.6667, 0.3333, 0.4942], ["Ga", 0.8333, 0.6667, 0.4942], ["Ga", 0.8333, 0.1667, 0.4942], ["N", 0.1667, 0.6667, 0.4804], ["N", 0.3333, 1.0, 0.4804], ["N", 0.1667, 0.1667, 0.4804], ["N", 0.3333, 0.5, 0.4804], ["N", 0.5, 0.8333, 0.4804], ["N", 0.5, 0.3333, 0.4804], ["N", 0.6667, 0.6667, 0.4804], ["N", 0.8333, 1.0, 0.4804], ["N", 0.6667, 0.1667, 0.4804], ["N", 0.8333, 0.5, 0.4804], ["N", 0.0, 0.8333, 0.4804], ["N", 1.0, 0.3333, 0.4804], ["Ga", 0.1667, 0.6667, 0.4381], ["Ga", 0.3333, 1.0, 0.4381], ["Ga", 0.1667, 0.1667, 0.4381], ["Ga", 0.3333, 0.5, 0.4381], ["Ga", 0.5, 0.8333, 0.4381], ["Ga", 0.5, 0.3333, 0.4381], ["Ga", 0.6667, 0.6667, 0.4381], ["Ga", 0.8333, 1.0, 0.4381], ["Ga", 0.6667, 0.1667, 0.4381], ["Ga", 0.8333, 0.5, 0.4381], ["Ga", 0.0, 0.8333, 0.4381], ["Ga", 1.0, 0.3333, 0.4381], ["N", 0.0, 0.5, 0.4242], ["N", 0.1667, 0.8333, 0.4242], ["N", 0.0, 0.0, 0.4242], ["N", 0.1667, 0.3333, 0.4242], ["N", 0.3333, 0.6667, 0.4242], ["N", 0.3333, 0.1667, 0.4242], ["N", 0.5, 0.5, 0.4242], ["N", 0.6667, 0.8333, 0.4242], ["N", 0.5, 0.0, 0.4242], ["N", 0.6667, 0.3333, 0.4242], ["N", 0.8333, 0.6667, 0.4242], ["N", 0.8333, 0.1667, 0.4242], ["Ga", 0.0, 0.5, 0.3819], ["Ga", 0.1667, 0.8333, 0.3819], ["Ga", 0.0, 0.0, 0.3819], ["Ga", 0.1667, 0.3333, 0.3819], ["Ga", 0.3333, 0.6667, 0.3819], ["Ga", 0.3333, 0.1667, 0.3819], ["Ga", 0.5, 0.5, 0.3819], ["Ga", 0.6667, 0.8333, 0.3819], ["Ga", 0.5, 0.0, 0.3819], ["Ga", 0.6667, 0.3333, 0.3819], ["Ga", 0.8333, 0.6667, 0.3819], ["Ga", 0.8333, 0.1667, 0.3819], ["N", 0.1667, 0.6667, 0.3681], ["N", 0.3333, 1.0, 0.3681], ["N", 0.1667, 0.1667, 0.3681], ["N", 0.3333, 0.5, 0.3681], ["N", 0.5, 0.8333, 0.3681], ["N", 0.5, 0.3333, 0.3681], ["N", 0.6667, 0.6667, 0.3681], ["N", 0.8333, 1.0, 0.3681], ["N", 0.6667, 0.1667, 0.3681], ["N", 0.8333, 0.5, 0.3681], ["N", 0.0, 0.8333, 0.3681], ["N", 1.0, 0.3333, 0.3681], ["H", 0.3333, 1.0, 0.346], ["H", 0.1667, 0.1667, 0.346], ["H", 0.3333, 0.5, 0.346], ["H", 0.5, 0.8333, 0.346], ["H", 0.6667, 0.6667, 0.346], ["H", 0.6667, 0.1667, 0.346], ["H", 0.8333, 0.5, 0.346], ["H", 0.0, 0.8333, 0.346], ["H", 1.0, 0.3333, 0.346], ["Ga", 0.9991, 0.4977, 0.9996], ["Ga", 0.1659, 0.8293, 0.0011], ["Ga", 0.9968, 0.998, 0.0012], ["Ga", 0.1635, 0.3342, 0.999], ["Ga", 0.3349, 0.6652, 0.0001], ["Ga", 0.3368, 0.1671, 0.001], ["Ga", 0.4996, 0.4986, 0.9995], ["Ga", 0.668, 0.832, 0.9994], ["Ga", 0.5004, 0.9977, 0.0005], ["Ga", 0.6668, 0.3311, 0.9984], ["Ga", 0.8327, 0.6625, 0.9987], ["Ga", 0.832, 0.166, 0.0003], ["N", 0.1672, 0.6636, 0.0137], ["N", 0.3327, 0.9971, 0.0143], ["N", 0.1675, 0.1677, 0.0128], ["N", 0.3324, 0.4982, 0.0135], ["N", 0.501, 0.8314, 0.0135], ["N", 0.5007, 0.334, 0.0139], ["N", 0.6674, 0.6657, 0.0133], ["N", 0.8316, 0.9986, 0.0141], ["N", 0.6658, 0.1638, 0.0142], ["N", 0.8338, 0.4979, 0.0136], ["N", 0.9985, 0.8302, 0.0137], ["N", 0.9987, 0.3326, 0.0142], ["Ga", 0.1666, 0.6657, 0.056], ["Ga", 0.3335, 0.9996, 0.0563], ["Ga", 0.1671, 0.1675, 0.0557], ["Ga", 0.3333, 0.4995, 0.0557], ["Ga", 0.5005, 0.8333, 0.0559], ["Ga", 0.5008, 0.3339, 0.0559], ["Ga", 0.6671, 0.6666, 0.0556], ["Ga", 0.8327, 0.9999, 0.0561], ["Ga", 0.6669, 0.1668, 0.0559], ["Ga", 0.8332, 0.4995, 0.0556], ["Ga", 0.9992, 0.8322, 0.0559], ["Ga", 0.9999, 0.3334, 0.056], ["N", 0.0, 0.5, 0.07], ["N", 0.1667, 0.8333, 0.07], ["N", 0.0, 0.0, 0.07], ["N", 0.1667, 0.3333, 0.07], ["N", 0.3333, 0.6667, 0.07], ["N", 0.3333, 0.1667, 0.07], ["N", 0.5, 0.5, 0.07], ["N", 0.6667, 0.8333, 0.07], ["N", 0.5, 0.0, 0.07], ["N", 0.6667, 0.3333, 0.07], ["N", 0.8333, 0.6667, 0.07], ["N", 0.8333, 0.1667, 0.07], ["Ga", 0.0, 0.5, 0.1123], ["Ga", 0.1667, 0.8333, 0.1123], ["Ga", 0.0, 0.0, 0.1123], ["Ga", 0.1667, 0.3333, 0.1123], ["Ga", 0.3333, 0.6667, 0.1123], ["Ga", 0.3333, 0.1667, 0.1123], ["Ga", 0.5, 0.5, 0.1123], ["Ga", 0.6667, 0.8333, 0.1123], ["Ga", 0.5, 0.0, 0.1123], ["Ga", 0.6667, 0.3333, 0.1123], ["Ga", 0.8333, 0.6667, 0.1123], ["Ga", 0.8333, 0.1667, 0.1123], ["N", 0.1667, 0.6667, 0.1261], ["N", 0.3333, 1.0, 0.1261], ["N", 0.1667, 0.1667, 0.1261], ["N", 0.3333, 0.5, 0.1261], ["N", 0.5, 0.8333, 0.1261], ["N", 0.5, 0.3333, 0.1261], ["N", 0.6667, 0.6667, 0.1261], ["N", 0.8333, 1.0, 0.1261], ["N", 0.6667, 0.1667, 0.1261], ["N", 0.8333, 0.5, 0.1261], ["N", 0.0, 0.8333, 0.1261], ["N", 1.0, 0.3333, 0.1261], ["Ga", 0.1667, 0.6667, 0.1684], ["Ga", 0.3333, 1.0, 0.1684], ["Ga", 0.1667, 0.1667, 0.1684], ["Ga", 0.3333, 0.5, 0.1684], ["Ga", 0.5, 0.8333, 0.1684], ["Ga", 0.5, 0.3333, 0.1684], ["Ga", 0.6667, 0.6667, 0.1684], ["Ga", 0.8333, 1.0, 0.1684], ["Ga", 0.6667, 0.1667, 0.1684], ["Ga", 0.8333, 0.5, 0.1684], ["Ga", 0.0, 0.8333, 0.1684], ["Ga", 1.0, 0.3333, 0.1684], ["N", 0.0, 0.5, 0.1823], ["N", 0.1667, 0.8333, 0.1823], ["N", 0.0, 0.0, 0.1823], ["N", 0.1667, 0.3333, 0.1823], ["N", 0.3333, 0.6667, 0.1823], ["N", 0.3333, 0.1667, 0.1823], ["N", 0.5, 0.5, 0.1823], ["N", 0.6667, 0.8333, 0.1823], ["N", 0.5, 0.0, 0.1823], ["N", 0.6667, 0.3333, 0.1823], ["N", 0.8333, 0.6667, 0.1823], ["N", 0.8333, 0.1667, 0.1823], ["Ga", 0.0, 0.5, 0.2246], ["Ga", 0.1667, 0.8333, 0.2246], ["Ga", 0.0, 0.0, 0.2246], ["Ga", 0.1667, 0.3333, 0.2246], ["Ga", 0.3333, 0.6667, 0.2246], ["Ga", 0.3333, 0.1667, 0.2246], ["Ga", 0.5, 0.5, 0.2246], ["Ga", 0.6667, 0.8333, 0.2246], ["Ga", 0.5, 0.0, 0.2246], ["Ga", 0.6667, 0.3333, 0.2246], ["Ga", 0.8333, 0.6667, 0.2246], ["Ga", 0.8333, 0.1667, 0.2246], ["N", 0.1667, 0.6667, 0.2384], ["N", 0.3333, 1.0, 0.2384], ["N", 0.1667, 0.1667, 0.2384], ["N", 0.3333, 0.5, 0.2384], ["N", 0.5, 0.8333, 0.2384], ["N", 0.5, 0.3333, 0.2384], ["N", 0.6667, 0.6667, 0.2384], ["N", 0.8333, 1.0, 0.2384], ["N", 0.6667, 0.1667, 0.2384], ["N", 0.8333, 0.5, 0.2384], ["N", 0.0, 0.8333, 0.2384], ["N", 1.0, 0.3333, 0.2384], ["H", 0.3333, 1.0, 0.2604], ["H", 0.1667, 0.1667, 0.2604], ["H", 0.3333, 0.5, 0.2604], ["H", 0.5, 0.8333, 0.2604], ["H", 0.6667, 0.6667, 0.2604], ["H", 0.6667, 0.1667, 0.2604], ["H", 0.8333, 0.5, 0.2604], ["H", 0.0, 0.8333, 0.2604], ["H", 1.0, 0.3333, 0.2604], ["O", 0.8303, 0.8346, 0.9082], ["Sc", 0.5046, 0.8185, 0.6706], ["Sc", 0.5406, 0.5581, 0.7231], ["O", 0.3328, 0.6684, 0.6471], ["Sc", 0.1447, 0.6863, 0.6822], ["Al", 0.0271, 0.4445, 0.8879], ["O", 0.9648, 0.9751, 0.6445], ["N", 0.6836, 0.0056, 0.6933], ["O", 0.538, 0.6216, 0.8007], ["Al", 0.9845, 0.8746, 0.8868], ["Sc", 0.3433, 0.7885, 0.8213], ["O", 0.1543, 0.2959, 0.8524], ["O", 0.8134, 0.6353, 0.9592], ["O", 0.5128, 0.0073, 0.6454], ["O", 0.0147, 0.0012, 0.8586], ["N", 0.9191, 0.7168, 0.81], ["O", 0.2689, 0.3786, 0.8013], ["Sc", 0.8264, 0.5132, 0.6709], ["O", 0.6736, 0.8392, 0.9588], ["Sc", 0.1814, 0.6714, 0.9384], ["Al", 0.9887, 0.3183, 0.9407], ["O", 0.3135, 0.3259, 0.9097], ["Sc", 0.3243, 0.9886, 0.882], ["Al", 0.9608, 0.8279, 0.6641], ["O", 0.4924, 0.5135, 0.9598], ["N", 0.1264, 0.6021, 0.7227], ["N", 0.9984, 0.4954, 0.6525], ["Sc", 0.6919, 0.9817, 0.8401], ["Sc", 0.0473, 0.6896, 0.8369], ["O", 0.8017, 0.9647, 0.8054], ["Sc", 0.6267, 0.8204, 0.7797], ["N", 0.8819, 0.3522, 0.9111], ["O", 0.4992, 0.1495, 0.9083], ["N", 0.1592, 0.9878, 0.9026], ["Al", 0.5698, 0.0269, 0.7762], ["N", 0.7039, 0.4283, 0.827], ["Sc", 0.9328, 0.1552, 0.7786], ["O", 0.1542, 0.3612, 0.9596], ["O", 0.8572, 0.1702, 0.9608], ["O", 0.1591, 0.8194, 0.9605], ["Sc", 0.7887, 0.9527, 0.7258], ["O", 0.8638, 0.1713, 0.6487], ["Sc", 0.6905, 0.1763, 0.6729], ["Sc", 0.3402, 0.6749, 0.7315], ["Al", 0.5021, 0.1531, 0.9473], ["O", 0.0731, 0.0606, 0.7966], ["O", 0.0326, 0.3231, 0.7493], ["Al", 0.511, 0.6216, 0.8401], ["O", 0.3881, 0.192, 0.8597], ["O", 0.4794, 0.4754, 0.6462], ["N", 0.1899, 0.5333, 0.9066], ["O", 0.9971, 0.0761, 0.7416], ["O", 0.5092, 0.1565, 0.6918], ["O", 0.1577, 0.6444, 0.8026], ["N", 0.6534, 0.3106, 0.9587], ["Sc", 0.3323, 0.4916, 0.6694], ["Sc", 0.74, 0.5643, 0.7899], ["O", 0.9948, 0.9913, 0.9613], ["Sc", 0.2195, 0.1996, 0.8239], ["O", 0.2659, 0.1732, 0.7509], ["O", 0.0873, 0.3499, 0.695], ["O", 0.012, 0.486, 0.8522], ["O", 0.8279, 0.3491, 0.7037], ["Al", 0.0027, 0.411, 0.7208], ["Al", 0.5158, 0.3172, 0.8338], ["O", 0.6721, 0.8564, 0.6444], ["N", 0.4711, 0.8557, 0.7534], ["O", 0.1479, 0.8556, 0.6496], ["Al", 0.6712, 0.8106, 0.8901], ["Sc", 0.8014, 0.4634, 0.936], ["N", 0.7183, 0.1657, 0.8544], ["Sc", 0.4817, 0.3342, 0.8949], ["O", 0.3427, 0.8186, 0.9045], ["Al", 0.4199, 0.4711, 0.7797], ["O", 0.6588, 0.4802, 0.7003], ["Sc", 0.6883, 0.3749, 0.7354], ["N", 0.6796, 0.9721, 0.904], ["Al", 0.1042, 0.0187, 0.7599], ["Al", 0.8191, 0.9804, 0.6643], ["O", 0.3493, 0.8583, 0.6936], ["Sc", 0.4895, 0.3304, 0.6729], ["Sc", 0.5085, 0.0035, 0.7221], ["O", 0.8709, 0.8876, 0.6914], ["O", 0.344, 0.1415, 0.9609], ["Sc", 0.9147, 0.8905, 0.8232], ["N", 0.5472, 0.1576, 0.7557], ["O", 0.0019, 0.1853, 0.9149], ["O", 0.3493, 0.5049, 0.7482], ["O", 0.5065, 0.4621, 0.8522], ["N", 0.4532, 0.6557, 0.6979], ["N", 0.5424, 0.9339, 0.8103], ["N", 0.7082, 0.7539, 0.7452], ["Sc", 0.7358, 0.5852, 0.8628], ["O", 0.6725, 0.3403, 0.648], ["O", 0.7371, 0.0492, 0.7601], ["Sc", 0.1595, 0.989, 0.9457], ["O", 0.3385, 0.6751, 0.9593], ["Sc", 0.8846, 0.7344, 0.729], ["O", 0.4992, 0.9991, 0.9599], ["O", 0.0042, 0.4967, 0.9586], ["O", 0.8403, 0.6726, 0.6446], ["O", 0.3583, 0.3635, 0.6988], ["Sc", 0.7038, 0.1672, 0.8968], ["Sc", 0.8264, 0.3337, 0.8313], ["N", 0.8483, 0.5472, 0.7542], ["N", 0.0648, 0.8454, 0.7504], ["Sc", 0.6628, 0.6425, 0.9358], ["Sc", 0.0591, 0.6697, 0.765], ["N", 0.5416, 0.4231, 0.7606], ["O", 0.243, 0.8578, 0.8467], ["N", 0.3557, 0.6409, 0.8472], ["O", 0.3507, 0.1696, 0.6466], ["O", 0.1657, 0.3507, 0.643], ["O", 0.9471, 0.7131, 0.8721], ["Sc", 0.186, 0.2935, 0.7299], ["Al", 0.3488, 0.6674, 0.8871], ["Sc", 0.5159, 0.8519, 0.9341], ["Sc", 0.3531, 0.0077, 0.665], ["Sc", 0.1566, 0.4452, 0.8255], ["Sc", 0.1377, 0.1836, 0.8887], ["O", 0.402, 0.2267, 0.8048], ["O", 0.9709, 0.7068, 0.6904], ["Sc", 0.3284, 0.4852, 0.9344], ["Sc", 0.8493, 0.0093, 0.936], ["Al", 0.4346, 0.2298, 0.7669], ["N", 0.6765, 0.5036, 0.9042], ["Al", 0.0202, 0.3411, 0.6599], ["N", 0.6891, 0.7651, 0.8525], ["N", 0.503, 0.6757, 0.9083], ["O", 0.9621, 0.3014, 0.8077]]}, "definitions": "The barrier for holes is the channel's valence edge less the insulator's, and that for electrons is the insulator's conduction edge less the channel's. By our own rule, the glass's valence edge passes over one filled level for every 20 anions, which in oxides usually puts it 0.2 to 0.7 eV under the highest, and with nitrogen can put it further. Its conduction edge passes over up to as many empty levels that are spread over fewer than ten atoms.", "run_times": ["r²SCAN and HSE06 on the channel's crystal (4 atoms): 11 s on 16 vCPUs (Intel Xeon).", "melt, quench and vibrations of the glass with PET-MAD, 6 runs (115 atoms): 3,488 to 3,741 s each on 4 vCPUs (AMD EPYC).", "r²SCAN relaxation of the glass in the DFT code, 6 runs (115 atoms): 104 to 946 s each on 16 vCPUs (AMD EPYC, Intel Xeon).", "levels of the glass in the DFT code, once with HSE06 and twice with dielectric-dependent PBE0, 6 runs (115 atoms): 232 to 732 s each on 16 vCPUs (AMD EPYC, Intel Xeon).", "melt and quench of the insulator on the channel with PET-MAD, 10 runs (298 atoms): 1,463 to 2,697 s each on 16 vCPUs (AMD EPYC).", "r²SCAN relaxation of the stack in the DFT code, 10 runs (388 atoms): 318 to 894 s each on 16 vCPUs (AMD EPYC, Intel Xeon)."]}